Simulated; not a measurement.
{"material": "amorphous In₇₅Si₂₅ oxide", "family": "amorphous oxide semiconductors", "design": {"base": "In", "second": "Si", "second_percent": 25, "third": null, "third_percent": 0, "fourth": null, "fourth_percent": 0}, "nominal_atomic_percent": {"In": 28.57, "O": 61.9, "Si": 9.52}, "method": "One cell of this glass, which learned potentials quenched from the melt and DFT then relaxed. One cell's values scatter about the glass's. Springs kept the hot anions from pairing. So fast a quench leaves more disorder than a real glass has, and the composition may really crystallise or unmix. VASP then calculated the cells in r²SCAN+rVV10 at one k-point, without spin. A cell counts as relaxed if no force is over 0.15 eV/Å. A learned potential proposes how the ions follow a strain or a field, and directions in which it slides are pinned. That can leave one cell's modulus a fifth too high. The moduli are Voigt's averages, an upper bound. Neighbours are counted within 1.32 times the cation's usual distance to its three nearest anions, and their means are over the cations. The mean bond length averages each kind of bond's median. The formation energy is from the elements' crystals and molecules, whose runs had their own cutoff and k-meshes, with no correction. The electrons' responses are plain r²SCAN's. ε∞ is from our DFT code, by perturbation theory on a 3×3×3 mesh, with the cells as VASP had relaxed them. The ions' part of κ is VASP's, with Born charges from a finite field at one k-point. The spectrum is VASP's, of independent electrons on a 3×3×3 mesh, with the empty bands raised by HSE06's shift. Tauc's line is fitted where α is 30,000 to 200,000 per cm, and no gap is given where it ends well below the cells' lowest transitions. The index is at 633 nm, from our DFT code's ε∞, with that spectrum's dispersion.", "check_against_measurements": {"summary": "Against measurements on dense films and bulk glasses of oxides and oxynitrides, this method's mean error, and its root-mean-square error in a change, were: density 1% low and 5% (45 cases); Young's modulus 18% low and 21% (29 cases); index 1% high and 3% (34 cases); dielectric constant κ 3% low and 37% (76 cases); Tauc gap 13% low and 23% (31 cases, and 1 with no value). Over amorphous materials of all sorts, they were 1% high and 2% for 50 bond lengths, and 1% high and 13% for 53 coordination numbers. No formation energy or thermal conductivity was compared. Those cases had ε∞ from VASP's finite field at one k-point, so the index and κ with our DFT code's ε∞ haven't been compared with measurements.", "properties": {"density": {"bar": "met", "least_change_taken_as_resolved": "12%"}, "Young's modulus": {"bar": "missed, with an error in a change of 21% (23% among films), against a bar of 11% and 64% for predicting no change", "least_change_taken_as_resolved": "26%"}, "refractive index": {"bar": "missed, with an error in a change of 4.1% among films, against a bar of 3.5% and 19% for predicting no change", "least_change_taken_as_resolved": "7%"}, "dielectric constant κ": {"bar": "missed, with an error in a change of 37% (45% among films), against a bar of 15% and 90% for predicting no change", "least_change_taken_as_resolved": "57%"}, "mean bond length": {"bar": "missed, with an error in a change of 2.7% among films, against a bar of 2% and 22% for predicting no change", "least_change_taken_as_resolved": "4%"}, "mean coordination number": {"bar": "missed, with an error in a change of 13% (15% among films), against a bar of 10% and 69% for predicting no change", "least_change_taken_as_resolved": "17%"}}}, "atoms_in_the_cell": {"In": 28, "O": 60, "Si": 9}, "density_g_per_cm3": 5.823, "youngs_modulus_gpa": 90.863, "mean_coordination": 5.243, "mean_bond_length_angstrom": 2.047, "formation_energy_ev_per_atom": -2.096, "static_dielectric_constant": 13.38, "refractive_index": 1.993, "bulk_modulus_gpa": 94.284, "shear_modulus_gpa": 33.92, "electronic_dielectric_constant": 3.814, "hse06_gap_between_levels_at_gamma_ev": 2.678, "failures": [], "structure_from_the_learned_potential": {"cubic_cell_side_angstrom": 10.907, "positions_angstrom": {"In": [[8.473, 2.656, 1.334], [1.856, 1.782, 0.516], [7.566, 4.712, 3.771], [4.715, 5.6, 0.187], [3.956, 7.07, 8.261], [0.026, 7.614, 2.801], [4.246, 9.755, 6.2], [3.664, 7.309, 3.371], [7.868, 0.879, 9.096], [9.187, 2.623, 6.25], [4.322, 4.341, 6.121], [7.992, 6.277, 0.53], [10.09, 0.035, 3.706], [5.37, 2.082, 0.935], [10.28, 7.151, 8.894], [7.859, 8.108, 3.576], [1.545, 2.116, 5.039], [3.141, 4.088, 3.08], [10.157, 10.048, 6.722], [1.878, 6.654, 5.881], [5.134, 9.934, 1.805], [2.368, 1.342, 7.949], [5.699, 2.035, 4.23], [1.412, 4.375, 8.418], [7.218, 8.115, 8.845], [9.283, 6.315, 6.157], [8.538, 10.305, 1.021], [2.576, 8.426, 10.809]], "O": [[0.258, 6.138, 7.13], [9.598, 7.145, 4.26], [0.52, 0.0, 8.231], [0.415, 5.583, 9.914], [3.156, 6.435, 10.037], [4.006, 10.902, 8.146], [0.693, 8.659, 9.624], [1.366, 7.23, 1.086], [8.839, 2.819, 8.348], [6.025, 3.935, 4.955], [6.566, 4.068, 8.378], [4.154, 3.038, 7.768], [7.471, 1.21, 0.212], [6.085, 8.461, 7.091], [9.238, 8.263, 7.411], [3.2, 9.492, 4.272], [9.821, 9.284, 2.391], [8.732, 7.836, 10.199], [2.414, 0.3, 5.976], [0.051, 2.289, 1.398], [1.475, 10.73, 10.78], [5.916, 1.57, 8.975], [1.054, 3.565, 3.647], [9.993, 6.336, 1.225], [9.478, 4.009, 2.584], [8.999, 4.405, 5.339], [8.288, 9.901, 4.865], [2.992, 8.204, 6.83], [1.063, 4.654, 1.432], [8.804, 0.914, 2.448], [5.809, 0.07, 5.595], [4.16, 5.607, 2.121], [7.311, 6.324, 2.487], [6.518, 10.032, 9.372], [4.573, 0.198, 0.013], [5.246, 7.935, 4.679], [6.663, 3.261, 2.288], [8.7, 5.594, 8.258], [7.036, 9.126, 1.874], [3.335, 5.52, 4.685], [7.671, 1.63, 5.128], [10.425, 1.118, 5.545], [0.493, 9.469, 5.119], [5.28, 6.117, 6.882], [3.606, 2.718, 4.692], [3.37, 2.597, 1.604], [2.826, 5.418, 7.386], [1.206, 2.868, 6.938], [1.329, 0.454, 3.577], [7.358, 6.733, 5.343], [1.644, 7.208, 3.91], [4.955, 3.591, 10.362], [8.233, 0.124, 7.164], [4.241, 8.872, 9.598], [6.273, 6.614, 10.185], [3.791, 8.477, 1.626], [5.402, 0.821, 2.635], [9.653, 10.634, 10.114], [8.252, 4.251, 10.553], [1.865, 2.624, 9.541]], "Si": [[8.107, 4.228, 8.908], [0.31, 10.26, 9.726], [1.868, 10.272, 4.696], [4.898, 10.412, 9.45], [0.115, 3.622, 2.325], [7.427, 0.116, 5.7], [5.367, 3.062, 8.84], [0.52, 5.935, 0.59], [5.972, 7.254, 5.963]]}}, "structure_relaxed_by_dft": {"cubic_cell_side_angstrom": 10.808, "positions_angstrom": {"In": [[8.275, 2.621, 1.334], [1.881, 1.744, 0.548], [7.539, 4.631, 3.849], [4.614, 5.484, 0.144], [3.878, 7.04, 8.229], [0.014, 7.687, 2.808], [4.269, 9.731, 6.215], [3.639, 7.273, 3.342], [7.826, 0.889, 8.983], [9.364, 2.576, 6.234], [4.318, 4.307, 6.135], [7.863, 6.254, 0.601], [10.286, 0.352, 3.234], [5.279, 2.049, 0.994], [10.126, 7.117, 8.865], [7.571, 8.007, 3.664], [1.602, 2.109, 4.999], [3.123, 4.131, 3.102], [10.022, 9.87, 6.388], [1.87, 6.592, 5.821], [5.112, 9.826, 1.773], [2.231, 1.291, 7.902], [5.681, 2.027, 4.226], [1.306, 4.351, 8.352], [7.116, 8.009, 8.773], [9.245, 6.275, 6.104], [8.47, 10.088, 0.91], [2.511, 8.378, 10.718]], "O": [[0.269, 6.101, 7.121], [9.446, 7.263, 4.244], [0.472, 10.762, 8.003], [0.294, 5.517, 9.852], [3.043, 6.358, 9.955], [3.88, 10.778, 8.093], [0.668, 8.588, 9.51], [1.339, 7.126, 1.091], [8.783, 2.826, 8.303], [6.031, 3.873, 5.057], [6.445, 3.908, 8.293], [4.0, 2.909, 7.697], [7.305, 1.225, 0.162], [6.043, 8.44, 6.989], [9.115, 8.19, 7.341], [3.309, 9.338, 4.258], [10.147, 9.444, 2.04], [8.606, 7.87, 10.212], [2.446, 0.298, 5.9], [0.151, 2.067, 1.709], [1.493, 10.674, 10.544], [5.767, 1.402, 8.852], [1.045, 3.662, 3.723], [9.849, 6.275, 1.31], [9.355, 3.889, 2.586], [9.063, 4.357, 5.316], [8.192, 9.776, 4.845], [2.991, 8.141, 6.741], [0.972, 4.489, 1.35], [8.548, 0.828, 2.364], [5.8, 0.187, 5.593], [4.111, 5.596, 2.076], [7.19, 6.21, 2.545], [6.493, 9.93, 9.314], [4.475, 0.225, 0.044], [5.392, 7.836, 4.539], [6.517, 3.234, 2.35], [8.515, 5.598, 8.23], [6.992, 8.953, 1.837], [3.45, 5.55, 4.684], [7.731, 1.691, 5.028], [10.438, 1.072, 5.245], [0.618, 9.307, 4.945], [5.229, 6.095, 6.915], [3.592, 2.745, 4.684], [3.325, 2.651, 1.627], [2.782, 5.325, 7.33], [0.916, 2.827, 6.878], [1.596, 0.457, 3.443], [7.299, 6.517, 5.398], [1.598, 6.964, 3.821], [4.833, 3.472, 10.254], [8.27, 0.221, 7.058], [4.234, 8.811, 9.544], [6.187, 6.512, 10.077], [3.699, 8.443, 1.618], [5.279, 0.776, 2.679], [9.564, 10.619, 9.954], [8.089, 4.216, 10.501], [1.736, 2.598, 9.479]], "Si": [[7.972, 4.19, 8.847], [0.288, 10.189, 9.531], [1.968, 10.157, 4.6], [4.882, 10.4, 9.365], [0.111, 3.556, 2.399], [7.435, 0.197, 5.607], [5.232, 2.915, 8.75], [0.45, 5.858, 0.63], [5.938, 7.167, 5.937]]}}, "run_times": ["r²SCAN response to a field in our DFT code, 4 runs (97 to 100 atoms): 25 to 29 s each on one H100."]}